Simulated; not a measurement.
{"formula": "Cu2CdSiSe4", "space_group": "Pmn2_1", "property": "point defect", "of": {"defect": "P on Si's site"}, "method": {"name": "HSE06 supercell at one k-point, with the atoms held where r²SCAN left them after a search in PBEsol, and corrected for its size", "program": "VASP 6.6.1, with our DFT code for the band gap and the permittivities, and pydefect 0.10.1 for the correction", "known_error": "Twenty donors' levels were 0.13 eV from measured ones on average, but the eight deeper than 0.1 eV were 0.3 off and the worst 1.2."}, "notes": ["Charges from +1 to −1 were calculated, in a supercell of 48 atoms whose images lie 9.5 Å apart. There, at one mean-value k-point, away from Γ, VASP relaxed ten defect structures with PBEsol, and then, with r²SCAN, the best at each charge that the defect held. A relaxation stops, often at its first step in the second functional, once it is predicted to gain under 4 meV more in the first or 8 meV in the second, and that gain is counted. One that runs out of steps may have up to 50 meV left. The size correction (after Kumagai and Oba) uses a static permittivity of 10.0 to 11.0 by axis.", "Only the nearest neighbours are listed, so longer bonds may be left out.", "The remaining notes are on the crystal's structure and ground state.", "r²SCAN puts Cu's and Ag's filled d levels too high, so such a compound's gap is typically 0.6 to 1.1 eV too narrow, and can close."], "caution": "Some of these results are doubtful; see the notes after them.", "structure": {"cell": {"a": 8.016, "b": 6.809, "c": 6.569}, "sites": [["Cu", "4b", 0.2521, 0.1755, 0], ["Cd", "2a", 0, 0.6514, 0.0052], ["Si", "2a", 0, 0.3218, 0.5073], ["Se", "2a", 0, 0.2924, 0.1576], ["Se", "2a", 0, 0.6474, 0.6003], ["Se", "4b", 0.2277, 0.1572, 0.635]], "relaxed_in": "r²SCAN", "starting_structure": "a calculated one from the Materials Project"}, "values": {"host_band_gap_eV": 1.57, "stable_charges": [1, 0, -1], "transition_levels": [{"charges": "+1/0", "above_valence_band_eV": 1.13, "below_conduction_band_eV": 0.44}, {"charges": "0/-1", "above_valence_band_eV": 1.17, "below_conduction_band_eV": 0.4}]}, "ground_state": {"method": "r²SCAN", "program": "our DFT code", "energy_above_hull_meV_per_atom": 0, "magnetic_order": "none"}, "notes_on_the_results": {"notes": ["VASP then ran HSE06 on three of the defect's structures and on the perfect cell, with the atoms held. Those are the states that were stable in r²SCAN or might become so, and the hybrid hasn't tested any other charge. The valence-band top is the perfect cell's highest level, moved by r²SCAN's step from its k-point to the true top, and the gap of 1.6 eV is HSE06's by our DFT code.", "As the Fermi level rises through the gap, the defect's charge goes from +1 to 0, then −1. (+1/0) lies 1.13 eV above the valence-band top and 0.44 eV below the conduction-band bottom. (0/−1) lies 1.17 eV above the valence-band top and 0.40 eV below the conduction-band bottom.", "Counting from the valence-band top, the study from r²SCAN's energies, in the same gap, has (+1/0) at 1.04 eV; (0/−1) at 1.20 eV.", "At a charge of +1, it has 4 Se at 2.27 to 2.32 Å, where Si had 4 Se at 2.30 Å. At a charge of 0, with one unpaired electron and 75% of the atoms' spin on four Se and one P, it has 4 Se at 2.35 to 2.45 Å, where Si had 4 Se at 2.30 Å. At a charge of −1, it has 3 Se at 2.32 to 2.35 Å, where Si had 4 Se at 2.30 Å, and lies 1.5 Å off the site.", "The charge 0 is stable by only 0.02 eV, which is within this method's error, so it may not be stable at all."]}, "run_times": {"this_property": ["Our DFT code, r²SCAN single point (16 atoms, 36 k-points): 22 s on 4 vCPUs (AMD EPYC).", "Our DFT code, HSE06 single point with band energies (16 atoms, 54 k-points, bands at 1 k-point): 3.5 min on 16 vCPUs (AMD EPYC).", "Our DFT code, r²SCAN single point with band energies (16 atoms, 54 k-points, bands at 4 k-points): 33 s on 4 vCPUs (AMD EPYC).", "Our DFT code, r²SCAN DFPT Γ-point phonons, permittivity and Born charges with their ground state (16 atoms, 120 k-points, further k-points of its own for the field's response): 5.0 min on 16 vCPUs (AMD EPYC).", "pydefect, finite-size charge corrections, 12 runs: 2 to 3 s each on 4 vCPUs, summing to 26 s.", "Its runs, timed or not, include those on the perfect crystal, and the semilocal search for the defect's structures."]}}